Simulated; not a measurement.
{"formula": "AgCd2GaS4", "space_group": "Pmn2_1", "property": "Bader charges", "method": {"name": "r²SCAN, with Bader's analysis of the density", "program": "our DFT code", "known_error": "In our tests on over 100 crystals, our DFT code's and VASP's mean charges of an element differed by 0.01 e in the median, and by about 0.3 e at most, in perchlorates, where our DFT code's match a calculation with all the electrons."}, "notes": ["A Bader charge is not an oxidation state: in a salt it's usually smaller, and in an alloy it also counts how the atoms share the space.", "Our own script averages the atoms' charges, and gives any maximum of the density on a bond between two like atoms of a non-metal or metalloid to those atoms.", "The remaining notes are on the crystal's structure and ground state.", "r²SCAN puts Cu's and Ag's filled d levels too high, so such a compound's gap is typically 0.6 to 1.1 eV too narrow, and can close."], "values": {"mean_charges_e": {"Ag": 0.43, "Cd": 0.95, "Ga": 1.34, "S": -0.92}, "mean_basin_volumes_Å3": {"Ag": 22.7, "Cd": 20.3, "Ga": 12.6, "S": 28.0}}, "structure": {"cell": {"a": 8.179, "b": 6.925, "c": 6.632}, "sites": [["Ag", "2a", 0, 0.1595, 0], ["Cd", "4b", 0.2471, 0.324, 0.496], ["Ga", "2a", 0, 0.8227, 0.4998], ["S", "2a", 0, 0.1338, 0.6144], ["S", "2a", 0, 0.8198, 0.1556], ["S", "4b", 0.2325, 0.675, 0.6125]], "relaxed_in": "r²SCAN", "starting_structure": "a measured one from the Crystallography Open Database"}, "ground_state": {"method": "r²SCAN", "program": "our DFT code", "energy_above_hull_meV_per_atom": 0, "magnetic_order": "none"}, "run_times": {"this_property": ["Our DFT code, r²SCAN single point with Bader charges (16 atoms, 96 k-points): 37 s on 4 vCPUs (AMD EPYC)."]}}